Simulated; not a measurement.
{"formula": "Na6Co(SO4)4·4H2O", "space_group": "P-1", "property": "band gap", "method": {"name": "HSE06, without phonons or spin–orbit coupling", "program": "dft", "known_error": "In our tests on 44 magnetic insulators of 3d metals, HSE06 missed the measured gap, mostly an edge of absorption, by 0.7 eV on average, and was usually too wide."}, "notes": ["Excitations within a partly filled d shell can absorb light far below this gap.", "Coordinates of k are in the reciprocal axes of the conventional cell.", "The remaining notes are on the crystal's structure and ground state.", "r²SCAN+U can choose the wrong magnetic order, or give one to a crystal that really has none."], "caution": "The crystal's structure or ground state is in some doubt; see the notes after the results.", "structure": {"cell": {"a": 5.891, "b": 6.765, "c": 11.349, "alpha": 107.06, "beta": 95.61, "gamma": 102.82}, "sites": [["Na", "2i", 0.0543, 0.7302, 0.6392], ["Na", "2i", 0.4087, 0.2384, 0.5361], ["Na", "2i", 0.4215, 0.8063, 0.1822], ["Co", "1a", 0, 0, 0], ["H", "2i", 0.111, 0.6299, 0.9132], ["H", "2i", 0.1656, 0.2711, 0.8874], ["H", "2i", 0.31, 0.8116, 0.91], ["H", "2i", 0.3308, 0.3304, 0.0198], ["S", "2i", 0.0264, 0.7701, 0.337], ["S", "2i", 0.3945, 0.2991, 0.2404], ["O", "2i", 0.0066, 0.6428, 0.2024], ["O", "2i", 0.045, 0.3726, 0.5885], ["O", "2i", 0.1319, 0.0863, 0.653], ["O", "2i", 0.1556, 0.1475, 0.1831], ["O", "2i", 0.207, 0.7715, 0.9674], ["O", "2i", 0.2556, 0.2131, 0.9418], ["O", "2i", 0.2782, 0.8934, 0.3832], ["O", "2i", 0.391, 0.3953, 0.374], ["O", "2i", 0.426, 0.8257, 0.7774], ["O", "2i", 0.4443, 0.4642, 0.1788]], "relaxed_in": "r²SCAN+U (U = 2.3 eV on Co)", "starting_structure": "a calculated one from the Open Quantum Materials Database"}, "values": {"band_gap_eV": 5.11, "gap_type": "direct", "valence_top_at": "zone-boundary point k = (0.5, −0.5, 0.5)", "conduction_bottom_at": "zone-boundary point k = (0.5, −0.5, 0.5)", "least_direct_gap_eV": 5.11, "sizes_of_the_largest_moments_within_atomic_spheres_μB": {"Co": 2.63}}, "ground_state": {"method": "r²SCAN+U", "program": "dft", "energy_above_hull_meV_per_atom": 0, "band_gap_eV": 4.01, "magnetic_order": "ferromagnetic", "kind_of_order_is_decided_in_this_method": false}, "notes_on_the_results": {"notes": ["Both edges belong to the minority spin.", "The conduction bands are as low at the zone-boundary point k = (0.5, 0, 0), to within 0.01 eV.", "The remaining notes are on the crystal's structure and ground state.", "The magnetic order is undecided, since the lowest states are too close to rank with confidence."]}, "run_times": {"this_property": ["HSE06 single point with band energies (39 atoms, 18 k-points, bands at 6 k-points, spin-polarised): 2.0 min on 16 vCPUs (Intel Xeon)."]}}